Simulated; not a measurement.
{"formula": "Zn2TeSe", "space_group": "P3m1", "property": "Pockels effect", "method": {"name": "r²SCAN perturbation theory for χ⁽²⁾, the Raman tensors and the Born charges, and r²SCAN+rVV10 finite displacements for the vibrations at Γ, in a clamped cell at 0 K and at low optical frequency", "program": "The DFT code, with our own scripts for combining those by Veithen, Gonze and Ghosez's formula", "known_error": "In our tests on three crystals whose gaps in r²SCAN are under 1.5 eV, CdSe's r was 0.9 times the measured one, GaAs's 1.4 times, and CuCl's had the wrong sign."}, "notes": ["r is in Voigt's notation, with x along a and z along c. Symmetry gives the entries that aren't listed, and all change sign in the inverted crystal.", "Each largest value is over all polarisations of the light and directions of the field. The field's sense, which isn't given, is the one that makes r positive, and its parts' signs follow that.", "A field E changes the refractive index n by −n³rE/2.", "The values leave out spin–orbit coupling.", "The remaining notes are on the crystal's structure and ground state.", "Without spin–orbit coupling, a narrow gap in r²SCAN+rVV10 of a compound of Sb, Te, Hg or Tl can be too wide as well as too narrow.", "With spin–orbit coupling a gap in r²SCAN+rVV10 is usually too narrow, so it needn't be nearer the real one than the gap without."], "caution": "The crystal's structure or ground state is in some doubt; see the notes after the results.", "values": {"largest_r_pm_per_V": 3.41, "largest_n3r_pm_per_V": 65.7, "largest_n3r_over_the_permittivity_along_the_field_pm_per_V": 6.5, "of_the_largest_r": {"light_polarised": "along c", "field": "along c", "electrons_part_pm_per_V": 3.7, "ions_part_pm_per_V": -0.29, "clamped_permittivity_along_the_field": 10.1, "vibrations_that_give_most": [{"frequency_cm-1": 180, "part_pm_per_V": -0.48, "kinetic_energy": "64% on Zn and 36% on Te"}, {"frequency_cm-1": 214, "part_pm_per_V": 0.24, "kinetic_energy": "55% on Zn and 45% on Se"}]}, "r_pm_per_V": {"r33": 3.41, "r13": -1.19, "r51": -1.07, "r22": 0.8}, "electrons_parts_pm_per_V": {"r33": 3.7, "r13": -0.9, "r51": -0.87, "r22": 0.84}, "ions_parts_pm_per_V": {"r33": -0.29, "r13": -0.29, "r51": -0.2, "r22": -0.04}, "refractive_indices_for_light_polarised": {"across c": 2.648, "along c": 2.681}}, "structure": {"cell": {"a": 4.139, "c": 6.809}, "sites": [["Zn", "1a", 0, 0, 0], ["Zn", "1b", "1/3", "2/3", 0.4679], ["Te", "1a", 0, 0, 0.613], ["Se", "1b", "1/3", "2/3", 0.1092]], "relaxed_in": "r²SCAN+rVV10", "starting_structure": "a calculated one from the Alexandria database"}, "ground_state": {"method": "r²SCAN+rVV10", "program": "dft", "energy_above_hull_meV_per_atom": 36, "magnetic_order": "none"}, "notes_on_the_results": {"notes": ["The electrons' response keeps r²SCAN's own gap, which is about 1.0 eV on its k-mesh, though a mesh can miss the band edges. The cell is clamped, as above its acoustic resonances, so the part that a piezoelectric strain adds is left out.", "The product n³r is largest for about the same light and field as r.", "The ratio of n³r to the clamped permittivity along the field is largest for about the same light and field as r.", "The remaining notes are on the crystal's structure and ground state.", "Another structure of this formula, one from Alexandria in space group I-42d, lies 22 meV per atom below the crystal."]}, "run_times": {"this_property": ["r²SCAN DFPT Raman tensors and χ⁽²⁾ with their ground state (4 atoms, 144 k-points, 1,352-point k-mesh for the density and further k-points of its own for the field's response): 4.6 min on 16 vCPUs (AMD EPYC).", "r²SCAN+rVV10 finite-difference Γ-point phonons with their ground state (4 atoms, 288 k-points): 19 s on 16 vCPUs (AMD EPYC).", "r²SCAN DFPT permittivity and Born charges with their ground state (4 atoms, 288 k-points, 972-point k-mesh for the density and further k-points of its own for the field's response): 58 s on 4 vCPUs (AMD EPYC).", "Together these used 83 vCPU-minutes."]}}